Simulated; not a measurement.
{"formula": "SiC", "crystal": "3C-SiC", "space_group": "F-43m", "property": "how much a point defect lowers the lattice thermal conductivity", "of": {"defect": "Cl on C's site", "site": "4c (0.25, 0.25, 0.25)", "charge": 2, "unpaired_electrons": 1, "guest's_distance_from_that_site_in_r²SCAN_Å": 0.0, "masses_amu": {"Cl": 35.4, "C": 12.0}, "1e20_per_cm3_as_percent_of_the_atoms": 0.1}, "series": ["Defects on C's site in 3C-SiC, at a charge of +2, as scatterers of heat", "Cl on C's site in 3C-SiC, at each charge, as a scatterer of heat", "Cl on C's site in different crystals, at a charge of +2, as a scatterer of heat"], "method": {"programs": "VASP 6.6.1 for the forces, phono3py 4.13 for three-phonon scattering and the Boltzmann equation, FourPhonon 1.3 for four-phonon scattering, and our own scripts for the sum over the three lowest branches, isotope scattering (by Tamura's formula), relaxations, force constants and T-matrix", "steps": ["The defect's spin and starting structure were taken from a separate search of ours in VASP, among several structures. By that search's energies in r²SCAN, set against HSE06's band edges, this is its stable charge for Fermi levels from 1.45 to 1.79 eV above the valence-band top, in a gap of 2.23 eV.", "It was relaxed in r²SCAN in supercells of 64 and 216 sites, and from r²SCAN's structure in HSE06 and in PBEsol in 64, each at that method's own lattice constants, in a uniform background charge, with its spin held. Since one k-point can distort a defect in the small supercell, r²SCAN relaxed it there with 4 symmetric ones, and the force that one alone then leaves was taken out of the other two methods' relaxations. Its distances and stretching constants are given for the large supercell in r²SCAN, and for the small one in the other two. ", "In each of those, force constants were calculated for the guest and its first neighbours, and for any far-moved or spin-bearing atoms and their neighbours, by moves of ±0.02 Å, with symmetry used for equivalent atoms. HSE06 and PBEsol take the change from the small supercell to the large one from r²SCAN. Further out, to about 8 Å, the change in the force constants comes from the defect's strain and the pure crystal's third-order constants.", "Each phonon's rate of scattering is the T-matrix's, which holds to all orders for one defect in an endless crystal (after Mingo and others, 2010). It's averaged over the defect's orientations, multiplied by the concentration, and added to the phonon's other rates. A rate that is given for a frequency is a weighted mean over the phonons within about 12% of it, each scaled to it as the fourth power (or within about 20% and as the square, for the pure crystal's). So near a sharp resonance it can be far from the rate at that very frequency. Mass and bonds interfere, so their separate parts don't add up to the whole. A resonance here is a frequency at which one scattering channel's phase shift rises through an odd multiple of π/2, where that channel scatters as strongly as it can. It may be sharp or very broad, and is counted only if the shift goes on by at least 0.1π before it falls back. The shifts are found with the crystal's spectrum smoothed over about 0.2% of its highest frequency, so a resonance that needs a sharper feature of that spectrum, such as a flat band's edge, isn't counted. In 200 tests on coarser grids of frequencies and wavevectors, 96% gave the same result within 3%. In the others the lowest resonance moved by up to 60%, or was found on only one grid.", "The pure crystal was relaxed in each method, at 0 K and with no thermal expansion. HSE06's was relaxed in r²SCAN with the hybrid's change in the forces and stress added, as found in a supercell of 64 atoms.", "Its harmonic force constants come from moving each atom by ±0.02 Å, in r²SCAN in a supercell of 216 atoms. HSE06's and PBEsol's are those, plus the method's own difference from r²SCAN in 64 atoms. Each supercell has one k-point, away from Γ, and a cutoff of 420 eV. The dipoles' long-range part has VASP's Born charges in PBEsol, and the electronic permittivity in r²SCAN from our DFT code. It's multiplied by 1.02 in HSE06 and 0.92 in PBEsol, as fitted to their distant force constants.", "Its third- and fourth-order constants were fitted to the forces in small, randomly shaken supercells, in r²SCAN and in PBEsol. HSE06 has no fit of its own. It takes r²SCAN's, with the third order multiplied by 1.02, the ratio of the two methods' cubic forces in one shaken supercell.", "The conductivity is the lattice's alone, with three-phonon, four-phonon and natural isotope scattering, and is a mean over directions unless one is named. Relaxation times were summed over a mesh of 29,791 wavevectors, except in the three lowest branches, which our own script summed over 6,000 distinct ones that crowd towards Γ. There the three- and four-phonon rates are interpolated, with the three-phonon ones near Γ calculated on meshes two and four times as fine. For longer waves than were calculated, both are taken to fall as the square of the frequency. What the full solution of the Boltzmann equation adds to the relaxation times' result was taken from a mesh of 9,261 wavevectors, and the tunnelling between branches was added."], "known_error": "This method missed our pass mark against measurements at 300 K. For 11 impurities that give few free carriers, r²SCAN's added thermal resistivity is typically off by a factor of 1.6, either way, where the mark was 1.5. The worst three are off by 2.5 to 3, and the conductivity itself typically by 22%. Of 21 pairs of their samples that differ clearly, 15 are in the right order. A twelfth impurity gave no result. It's much worse for dopants that give free carriers. For five in Si, 3C-SiC and GaN, the measured added resistivity is typically four times r²SCAN's, and can be far more, probably because the carriers' own scattering is left out. So these values aren't those of a crystal with that many free carriers. The change in the force constants is cut off beyond the nearest atoms, in every method alike. Against r²SCAN's own forces for a frozen sound wave, on ten dopants, that put the bonds' part of the scattering off by about 10% in the middle of the acoustic band, and by a typical factor of 1.5 (2.7 at worst) at the lowest frequencies tested, either way. Against published calculations of 12 defects, r²SCAN's added resistivity is within 40% for nine. For three shallow dopants it's about two to four times smaller than theirs, which we haven't explained."}, "results": {"r²SCAN": {"mean_conductivity_at_300_K_without_free_carriers_W_per_m_K": {"pure": 477, "1e17 per cm³": 475, "1e18 per cm³": 461, "1e19 per cm³": 380, "1e20 per cm³": 217, "1e21 per cm³": 90.2}, "defects_per_cm3_that_lower_it_by": {"a tenth": 3.6e+18, "half": 7.4e+19}, "with_1e20_defects_per_cm3": {"fall_at_300_K_percent": 55, "added_thermal_resistivity_at_300_K_m_K_per_kW": 2.5, "conductivity_at_300_K_with_part_of_the_scattering_W_per_m_K": {"the change of mass alone": 342, "the change of the bonds alone": 238}, "other_conductivities_W_per_m_K": {"at 200 K": {"pure": 921, "with_defects": 334}, "at 400 K": {"pure": 317, "with_defects": 166}, "at 600 K": {"pure": 190, "with_defects": 116}, "with boundaries that limit free paths to 20 nm, at 300 K": {"pure": 37.9, "with_defects": 28.8}, "with boundaries that limit free paths to 100 nm, at 300 K": {"pure": 115, "with_defects": 60.9}, "with boundaries that limit free paths to 1000 nm, at 300 K": {"pure": 282, "with_defects": 106}}, "below_which_half_of_the_heat_is_carried_by_relaxation_times_at_300_K": {"frequency_THz": {"pure": 5.7}, "free_path_nm": {"pure": 470}}, "mean_scattering_rates_of_phonons_at_300_K_per_ns": {"2 THz": {"by_the_defects": 0.23, "by_their_mass_alone": 0.048, "by_their_bonds_alone": 0.17, "in_the_pure_crystal": 1.9}, "3 THz": {"by_the_defects": 1.6, "by_their_mass_alone": 0.27, "by_their_bonds_alone": 1.2, "in_the_pure_crystal": 9.2}, "4 THz": {"by_the_defects": 8.8, "by_their_mass_alone": 1.0, "by_their_bonds_alone": 5.9, "in_the_pure_crystal": 8.1}, "6 THz": {"by_the_defects": 320, "by_their_mass_alone": 8.7, "by_their_bonds_alone": 220, "in_the_pure_crystal": 25}, "8 THz": {"by_the_defects": 140, "by_their_mass_alone": 44, "by_their_bonds_alone": 110, "in_the_pure_crystal": 28}, "12 THz": {"by_the_defects": 97, "by_their_mass_alone": 22, "by_their_bonds_alone": 100, "in_the_pure_crystal": 100}}}, "lowest_resonance": {"frequency_THz": 6.1}, "the_guest's_neighbours": [{"to": "4 Si", "distance_Å": 2.31, "stretching_constant_eV_per_Å2": 1.6}], "C's_neighbours_in_the_pure_crystal": [{"to": "4 Si", "distance_Å": 1.89, "stretching_constant_eV_per_Å2": 10.0}], "principal_stiffnesses_against_moving_that_atom_alone_eV_per_Å2": {"Cl": [10.1, 10.1, 10.1], "C in the pure crystal": [25.4, 25.4, 25.4]}}, "HSE06": {"mean_conductivity_at_300_K_without_free_carriers_W_per_m_K": {"pure": 517, "1e17 per cm³": 515, "1e18 per cm³": 500, "1e19 per cm³": 409, "1e20 per cm³": 231, "1e21 per cm³": 96.8}, "defects_per_cm3_that_lower_it_by": {"a tenth": 3.6e+18, "half": 6.9e+19}, "with_1e20_defects_per_cm3": {"fall_at_300_K_percent": 55, "added_thermal_resistivity_at_300_K_m_K_per_kW": 2.4, "conductivity_at_300_K_with_part_of_the_scattering_W_per_m_K": {"the change of mass alone": 366, "the change of the bonds alone": 257}, "other_conductivities_W_per_m_K": {"at 200 K": {"pure": 986, "with_defects": 356}, "at 400 K": {"pure": 344, "with_defects": 176}, "at 600 K": {"pure": 207, "with_defects": 123}, "with boundaries that limit free paths to 20 nm, at 300 K": {"pure": 39.1, "with_defects": 29.4}, "with boundaries that limit free paths to 100 nm, at 300 K": {"pure": 121, "with_defects": 62.5}, "with boundaries that limit free paths to 1000 nm, at 300 K": {"pure": 305, "with_defects": 112}}, "below_which_half_of_the_heat_is_carried_by_relaxation_times_at_300_K": {"frequency_THz": {"pure": 5.8}, "free_path_nm": {"pure": 510}}, "mean_scattering_rates_of_phonons_at_300_K_per_ns": {"2 THz": {"by_the_defects": 0.2, "by_their_mass_alone": 0.048, "by_their_bonds_alone": 0.15, "in_the_pure_crystal": 1.9}, "3 THz": {"by_the_defects": 1.3, "by_their_mass_alone": 0.27, "by_their_bonds_alone": 0.96, "in_the_pure_crystal": 8.5}, "4 THz": {"by_the_defects": 6.8, "by_their_mass_alone": 1.0, "by_their_bonds_alone": 4.4, "in_the_pure_crystal": 7.4}, "6 THz": {"by_the_defects": 230, "by_their_mass_alone": 8.7, "by_their_bonds_alone": 110, "in_the_pure_crystal": 22}, "8 THz": {"by_the_defects": 150, "by_their_mass_alone": 44, "by_their_bonds_alone": 140, "in_the_pure_crystal": 28}, "12 THz": {"by_the_defects": 97, "by_their_mass_alone": 22, "by_their_bonds_alone": 99, "in_the_pure_crystal": 91}}}, "lowest_resonance": {"frequency_THz": 6.4}, "the_guest's_neighbours": [{"to": "4 Si", "distance_Å": 2.29, "stretching_constant_eV_per_Å2": 2.0}], "C's_neighbours_in_the_pure_crystal": [{"to": "4 Si", "distance_Å": 1.88, "stretching_constant_eV_per_Å2": 10.5}], "principal_stiffnesses_against_moving_that_atom_alone_eV_per_Å2": {"Cl": [10.4, 10.4, 10.4], "C in the pure crystal": [26.1, 26.1, 26.1]}}, "PBEsol": {"mean_conductivity_at_300_K_without_free_carriers_W_per_m_K": {"pure": 463, "1e17 per cm³": 461, "1e18 per cm³": 448, "1e19 per cm³": 369, "1e20 per cm³": 208, "1e21 per cm³": 88.6}, "defects_per_cm3_that_lower_it_by": {"a tenth": 3.7e+18, "half": 7.1e+19}, "with_1e20_defects_per_cm3": {"fall_at_300_K_percent": 55, "added_thermal_resistivity_at_300_K_m_K_per_kW": 2.6, "conductivity_at_300_K_with_part_of_the_scattering_W_per_m_K": {"the change of mass alone": 332, "the change of the bonds alone": 236}, "other_conductivities_W_per_m_K": {"at 200 K": {"pure": 892, "with_defects": 327}, "at 400 K": {"pure": 306, "with_defects": 157}, "at 600 K": {"pure": 182, "with_defects": 110}, "with boundaries that limit free paths to 20 nm, at 300 K": {"pure": 37.5, "with_defects": 28.2}, "with boundaries that limit free paths to 100 nm, at 300 K": {"pure": 113, "with_defects": 59.4}, "with boundaries that limit free paths to 1000 nm, at 300 K": {"pure": 279, "with_defects": 106}}, "below_which_half_of_the_heat_is_carried_by_relaxation_times_at_300_K": {"frequency_THz": {"pure": 5.5}, "free_path_nm": {"pure": 510}}, "mean_scattering_rates_of_phonons_at_300_K_per_ns": {"2 THz": {"by_the_defects": 0.22, "by_their_mass_alone": 0.055, "by_their_bonds_alone": 0.16, "in_the_pure_crystal": 2.6}, "3 THz": {"by_the_defects": 1.5, "by_their_mass_alone": 0.32, "by_their_bonds_alone": 1.0, "in_the_pure_crystal": 8.7}, "4 THz": {"by_the_defects": 8.7, "by_their_mass_alone": 1.2, "by_their_bonds_alone": 5.0, "in_the_pure_crystal": 7.2}, "6 THz": {"by_the_defects": 270, "by_their_mass_alone": 12, "by_their_bonds_alone": 130, "in_the_pure_crystal": 25}, "8 THz": {"by_the_defects": 140, "by_their_mass_alone": 45, "by_their_bonds_alone": 130, "in_the_pure_crystal": 32}, "12 THz": {"by_the_defects": 96, "by_their_mass_alone": 20, "by_their_bonds_alone": 97, "in_the_pure_crystal": 100}}}, "lowest_resonance": {"frequency_THz": 6.1}, "the_guest's_neighbours": [{"to": "4 Si", "distance_Å": 2.3, "stretching_constant_eV_per_Å2": 2.3}], "C's_neighbours_in_the_pure_crystal": [{"to": "4 Si", "distance_Å": 1.89, "stretching_constant_eV_per_Å2": 10.1}], "principal_stiffnesses_against_moving_that_atom_alone_eV_per_Å2": {"Cl": [9.5, 9.5, 9.5], "C in the pure crystal": [24.3, 24.3, 24.3]}}}, "agreement": "At 300 K, 1e20 of these defects per cm³ lower the mean conductivity by 55% in r²SCAN, 55% in HSE06 and 55% in PBEsol. So the methods agree closely on the added resistivity, whose largest value is 1.10 times the smallest. Beside that of the C that it replaces, the guest's mean stiffness is 60% lower in r²SCAN, 60% lower in HSE06 and 61% lower in PBEsol. In every method the change of the bonds alone scatters more than that of mass. The lowest resonance is at 6.1 THz in r²SCAN, 6.4 THz in HSE06 and 6.1 THz in PBEsol.", "structure": {"host": {"cell_in_Å": {"r²SCAN": {"a": 4.354}, "HSE06": {"a": 4.344}, "PBEsol": {"a": 4.358}}, "sites_in_r²SCAN": [["Si", "4a", 0.0, 0.0, 0.0], ["C", "4c", 0.25, 0.25, 0.25]], "starting_structure": "a measured one from the Crystallography Open Database"}, "the_guest's_place_in_r²SCAN_as_fractions_of_the_cell": [0.25, 0.25, 0.25], "nearby_atoms_in_r²SCAN_in_Å_from_the_guest_with_x_along_a_and_y_in_the_plane_of_a_and_b": [["Cl", 0.0, 0.0, 0.0], ["Si", -1.33, -1.33, -1.33], ["Si", 1.33, 1.33, -1.33], ["Si", 1.33, -1.33, 1.33], ["Si", -1.33, 1.33, 1.33], ["C", 2.2, 2.2, 0.01], ["C", -2.2, -2.2, 0.01], ["C", -2.2, 0.01, -2.2], ["C", -0.01, 2.2, -2.2], ["C", 2.2, 0.01, 2.2], ["C", -0.01, -2.2, 2.2], ["C", 2.2, -2.2, -0.01], ["C", 0.01, -2.2, -2.2], ["C", 2.2, -0.01, -2.2], ["C", -2.2, 2.2, -0.01], ["C", -2.2, -0.01, 2.2], ["C", 0.01, 2.2, 2.2]]}, "notes": {"on all the methods": ["These values are for this defect alone, spread at random, with no clusters or precipitates. The higher concentrations may be far more than the crystal can dissolve.", "A charged defect comes with free carriers or with other defects that balance its charge, and their own scattering is left out, as is any heat that carriers conduct. For a shallow dopant, the free carriers can scatter more than the dopant does.", "The charge's pull on the ions is included only within the supercell. In 16 tests in r²SCAN, carrying it on to 11 Å by Coulomb's law typically raised the added resistivity by about 10% (from −4 to +21%), so it's probably a little low here, unless other charges screen that pull. The rates at the lowest frequencies typically rose by half, and at most nearly threefold, while some others fell. In 56 more tests it moved the lowest resonance by over 10% in about a tenth, and at most by a factor of two.", "Scattering by the defect's spin, or by its hopping between equivalent distortions, is left out.", "Spin–orbit coupling is left out.", "In r²SCAN, the added resistivity at 1e20 per cm³ changes by 4.8% without the finest mesh of wavevectors, by relaxation times.", "In the small supercell, one k-point leaves a force of up to 0.11 eV/Å in r²SCAN on the structure that was relaxed with several. So the defect feels its periodic images strongly there, and the other methods' differences from r²SCAN are less sure.", "The pure crystal's own force constants and scattering rates were calculated once beforehand, in 93 core-hours, which the runs below leave out.", "VASP prints its BRMIX warning once in a charged cell's first, rough run, since that starts from neutral atoms' density. That one is harmless."], "on r²SCAN": ["Left free, it lost some of the symmetry of r²SCAN's structure in the small supercell, but gained only 1 meV by that. The single k-point lacks that symmetry too and is the likely cause, so it was relaxed again with the symmetry held, and that is the structure used."]}, "run_times": ["r²SCAN relaxation in VASP, 3 runs (64 to 216 atoms): 408 to 1,666 s each on 32 vCPUs (Intel Xeon).", "r²SCAN relaxation in VASP (64 atoms): 80 s on 16 vCPUs (AMD EPYC).", "r²SCAN force constants in VASP (64 atoms): 623 s on 16 vCPUs (Intel Xeon).", "the change in the force constants, and the supercell's stability, 4 runs: 1 to 2 s each on 4 vCPUs (AMD EPYC, Intel Xeon).", "r²SCAN force constants in VASP, 3 runs (216 atoms): 1,182 to 2,378 s each on 32 vCPUs (AMD EPYC, Intel Xeon).", "the T-matrix, and the Boltzmann equation in phono3py, 3 runs: 368 to 444 s each on 16 vCPUs (AMD EPYC, Intel Xeon).", "the scattering's phase shifts, for any resonances, 3 runs: 81 to 94 s each on 16 vCPUs (AMD EPYC).", "HSE06 relaxation in VASP (64 atoms): 326 s on 16 vCPUs (AMD EPYC).", "HSE06 single point, with the orbitals' phases, in VASP (64 atoms): 159 s on 16 vCPUs (Intel Xeon).", "HSE06 force constants in VASP (64 atoms): 1,400 s on 16 vCPUs (AMD EPYC).", "PBEsol relaxation in VASP (64 atoms): 95 s on 16 vCPUs (AMD EPYC).", "PBEsol force constants in VASP (64 atoms): 423 s on 16 vCPUs (AMD EPYC)."]}